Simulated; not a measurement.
{"formula": "Sn2SeI2", "space_group": "R-3m", "property": "effective masses", "method": {"name": "r²SCAN+rVV10 without spin–orbit coupling or phonons, as the bare bands' conductivity masses, averaged over each edge's carriers at 300 K", "program": "The DFT code and BoltzTraP2 26.3.1", "known_error": "In our tests against HSE06 with spin–orbit coupling, r²SCAN's mean masses were 8% off for the electrons of 12 semiconductors and 13% off for the holes of nine, which were mostly too light."}, "notes": ["A carrier's mass is the harmonic mean over directions.", "The distance to the next band is the least at one k-point, among the states within 0.1 eV of the edge.", "Spin–orbit coupling on its heavy atoms can change the masses markedly.", "The remaining notes are on the crystal's structure and ground state.", "With spin–orbit coupling a gap in r²SCAN+rVV10 is usually too narrow, so it needn't be nearer the real one than the gap without."], "caution": "The crystal's structure or ground state is in some doubt; see the notes after the results.", "structure": {"cell": {"a": 4.359, "c": 31.584}, "sites": [["Sn", "6c", 0, 0, 0.3862], ["Se", "3a", 0, 0, 0], ["I", "6c", 0, 0, 0.2193]], "relaxed_in": "r²SCAN+rVV10", "starting_structure": "a calculated one, made by putting other elements into a structure from the Materials Project or the Crystallography Open Database and relaxing it with the learned potential PET-OMat"}, "values": {"electron_mass_mₑ": 0.29, "electron_masses_by_direction_mₑ": {"in the ab plane": 0.24, "along c": 0.53}, "electron_density_of_states_mass_mₑ": 0.29, "effective_density_of_conduction_states_at_300_K_per_cm3": 3.8e+18, "conduction_bottom_at": "Γ", "distance_to_the_next_conduction_band_eV": 0.73, "hole_mass_mₑ": 0.26, "hole_masses_by_direction_mₑ": {"in the ab plane": 0.22, "along c": 0.43}, "hole_density_of_states_mass_mₑ": 0.26, "effective_density_of_valence_states_at_300_K_per_cm3": 3.2e+18, "valence_top_at": "Γ", "distance_to_the_next_valence_band_eV": 1.68}, "ground_state": {"method": "r²SCAN+rVV10", "program": "dft", "energy_above_hull_meV_per_atom": 29, "magnetic_order": "none"}, "notes_on_the_results": {"notes": ["The remaining notes are on the crystal's structure and ground state.", "At its size, the gap in r²SCAN+rVV10 is typically 20 to 40% too narrow, by our tests, and can be under half the real one."]}, "run_times": {"this_property": ["r²SCAN+rVV10 single point with band energies, 4 runs (5 atoms, 144 k-points): from 9 s (bands at 48 k-points) to 13 s (bands at 101 k-points) on 4 vCPUs, summing to 45 s.", "r²SCAN+rVV10 single point with band energies, 2 runs (5 atoms, 144 k-points, bands at 320 k-points): 8 to 10 s each on 16 vCPUs (Intel Xeon).", "BoltzTraP2, band interpolation and Boltzmann transport (5 atoms, 2 bands, 284 irreducible k-points): 19 s on 4 vCPUs (AMD EPYC).", "Together these used 9.1 vCPU-minutes."]}}